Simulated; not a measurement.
{"formula": "PuCoGa", "space_group": "P-62m", "property": "plasma frequency and Fermi velocity", "method": {"name": "r²SCAN", "program": "The DFT code and BoltzTraP2 26.3.1", "known_error": "In our tests on 28 metals, its plasma frequencies missed the measured ones by 13% in the median and were mostly too high, most of all in the magnets Fe and FeSn, at 1.7 and 2.6 times the measured."}, "notes": ["BoltzTraP2 interpolated the bands from 2714 irreducible k-points. The sums over the Fermi surface are at 300 K, without spin–orbit coupling. The plasma frequency is Drude's, unscreened. All electrons are taken to have one mean free path λ, which isn't calculated. Correlations that make electrons heavier are left out.", "In reality an actinide's 5f bands are much changed by spin–orbit coupling and by correlation, which are left out, so these figures are only a rough guide wherever those bands reach the Fermi level.", "These are the figures of the magnetic order that is given, and can change much with that order.", "The remaining notes are on the crystal's structure and ground state.", "r²SCAN puts the magnetic metals Cr, Fe and Co too low in energy beside many of their compounds, so one that has been made can seem unstable, most of all where that element is among its competing phases.", "A partly filled 5f shell has several states in r²SCAN, and a calculation can end in one that is up to 0.1 eV per atom above the lowest, with another gap and another ranking of the magnetic orders. In our tests, r²SCAN's volumes for metals with moments on plutonium ran from 6% too small to 10% too large.", "The ground state's moments on plutonium are the spins alone, without the orbital moments that spin–orbit coupling brings. The real moments on plutonium, and their order, may be quite different, and in many such metals they vanish.", "DFT can miss strong correlation in the 5f bands of plutonium, so the real states at the Fermi level may be quite different.", "r²SCAN can give a metal moments that are too large, or that the real one lacks, and can choose the wrong order."], "caution": "The crystal's structure or ground state is in some doubt; see the notes after the results.", "structure": {"cell": {"a": 6.713, "c": 3.989}, "sites": [["Pu", "3f", 0.4196, 0, 0], ["Co", "1a", 0, 0, 0], ["Co", "2d", "1/3", "2/3", 0.5], ["Ga", "3g", 0.7664, 0, 0.5]], "relaxed_in": "r²SCAN", "starting_structure": "a calculated one from the Open Quantum Materials Database"}, "values": {"plasma_frequency_eV": 2.78, "rms_fermi_velocity_1e5_m_per_s": 2.2, "resistivity_times_mean_free_path_1e-16_ohm_m2": 17.8, "lowest_plasma_frequency_eV": 2.5, "highest_plasma_frequency_eV": 3.26, "resistivity_times_mean_free_path_along_best_axis_1e-16_ohm_m2": 10.6, "resistivity_times_mean_free_path_along_worst_axis_1e-16_ohm_m2": 27.1, "spin_polarisation_of_current_percent": -58}, "ground_state": {"method": "r²SCAN", "program": "dft", "energy_above_hull_meV_per_atom": 20, "magnetic_order": "ferrimagnetic"}, "notes_on_the_results": {"notes": ["The plasma frequency is 2.50 eV in the ab plane and 3.26 along c, with a root mean square of 2.78.", "The resistivity times λ is 27.1 × 10⁻¹⁶ Ω m² in the ab plane and 10.6 along c, with a harmonic mean of 17.8.", "The mean plasma frequency is 1.27 eV for the majority spin and 2.47 eV for the minority spin, which add in squares. In these sums the two spins have 0.79 and 0.27 states per eV and atom, with root-mean-square velocities of 1.17 and 3.85 × 10⁵ m/s. With one relaxation time, the current's spin polarisation is 58%, in favour of the minority spin.", "The remaining notes are on the crystal's structure and ground state.", "The crystal lies 20 meV per atom above another structure of this formula, one built by analogy with a form of CeCoGa, in space group C2/m.", "A distortion to a lower symmetry strains the crystal by up to 0.8% and shifts atoms by up to 0.06 Å, which is averaged out in the structure that is given."]}, "run_times": {"this_property": ["r²SCAN single point with band energies, 13 runs (9 atoms, 540 k-points, spin-polarised): from 9.0 min (bands at 131 k-points) to 15 min (bands at 320 k-points) on 16 vCPUs (AMD EPYC), summing to 2.4 h.", "BoltzTraP2, band interpolation and Boltzmann transport, 4 runs (9 atoms): from 6 s (18 bands, 131 irreducible k-points) to 58 s (18 bands, 2,714 irreducible k-points) on 4 vCPUs (AMD EPYC), summing to 79 s.", "Together these used 38 vCPU-hours."]}}